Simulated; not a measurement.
{"formula": "MoSe2", "space_group": "P-6m2", "property": "dielectric response", "method": {"name": "r²SCAN perturbation theory for the field, and r²SCAN+rVV10 finite displacements for the vibrations, at 0 K", "program": "dft", "known_error": "In our tests against measurements, in r²SCAN, electronic permittivities over 5, in transition metals' compounds, were typically 16% too high (12 crystals), and static ones under 20 in those compounds were 13% off (10, mostly measured at room temperature)."}, "notes": ["In our tests on crystals that have gaps under 1.5 eV and no Pb or Bi, the electronic permittivity was up to 40% off.", "The indices and the reflectance, at normal incidence, hold well below the gap and above the vibrations, and the polarisability is by Clausius and Mossotti's relation. A single permittivity is a mean over directions, and the single index and the reflectance follow from the mean electronic permittivity. The principal indices are listed lowest first, and the birefringence is their spread.", "Tensors have x along a and y in the plane of a and b, and a Born tensor is that of the atom at its site's listed position, with a row for each direction of the field.", "The listed frequencies are harmonic, at Γ and transverse, with each degenerate set given once. Stability away from Γ wasn't calculated.", "The remaining notes are on the crystal's structure and ground state.", "The gap in r²SCAN+rVV10 is typically 20 to 30% too narrow, by our tests."], "caution": "Some of these results are doubtful; see the notes after them.", "values": {"static_permittivity": 11.4, "electronic_permittivity": 11.2, "ionic_permittivity": 0.26, "refractive_index": 3.35, "principal_refractive_indices": [2.141, 3.807, 3.807], "birefringence": 1.666, "reflectance_below_the_gap": 0.291, "electronic_polarisability_Å3_per_formula_unit": 12.5, "static_permittivity_tensor": [[14.9, 0, 0], [0, 14.9, 0], [0, 0, 4.6]], "electronic_permittivity_tensor": [[14.5, 0, 0], [0, 14.5, 0], [0, 0, 4.58]], "born_charges_e": [{"site": "Mo", "mean": -1.22, "tensor": [[-1.61, 0, 0], [0, -1.61, 0], [0, 0, -0.45]]}, {"site": "Se", "mean": 0.61, "tensor": [[0.8, 0, 0], [0, 0.8, 0], [0, 0, 0.23]]}], "infrared_active_frequencies_cm-1": [288, 354], "permittivity_that_each_adds": [0.25, 0.01], "other_optical_frequencies_cm-1": [167, 246], "highest_polar_longitudinal_frequency_cm-1": 355}, "measured": ["Measured on MoSe2 (2H, P63/mmc): electronic permittivity 17.1 (in the basal plane, infrared reflectivity).", "Measured on MoSe2 (2H, P63/mmc): highest zone-centre phonon 353 cm⁻¹ (few layers, film, 2 layers, 300 K, confocal Raman).", "Measured on MoSe2 (bilayer, P63/mmc): highest zone-centre phonon 354 cm⁻¹ (few layers, 2 layers, 4 K, near-resonant Raman).", "Measured on MoSe2 (2H, P63/mmc): refractive index 3.26 (at 400 nm, Kramers-Kronig reflectivity).", "Measured on MoSe2 (2H, P63/mmc): refractive index 4.93 (at 590 nm, Kramers-Kronig reflectivity).", "Measured on MoSe2 (2H, P63/mmc): refractive index 4.8 (at 630 nm, Kramers-Kronig reflectivity).", "Measured on MoSe2 (layered, uniaxial, P63/mmc): size of the birefringence 1.44 (at 1550 nm, optically negative, spectroscopic ellipsometry).", "Measured on MoSe2 (2H, P63/mmc): static permittivity 17.8 (in the basal plane, infrared reflectivity)."], "structure": {"cell": {"a": 3.302, "c": 7.165}, "sites": [["Mo", "1a", 0, 0, 0], ["Se", "2h", "1/3", "2/3", 0.2314]], "relaxed_in": "r²SCAN+rVV10", "starting_structure": "a calculated one from the Alexandria database"}, "ground_state": {"method": "r²SCAN+rVV10", "program": "dft", "energy_above_hull_meV_per_atom": 26, "magnetic_order": "none"}, "notes_on_the_results": {"notes": ["Of the 0.26 that the ions add to the mean permittivity, 0.25 comes from the vibration at 288 cm⁻¹ (kinetic energy 62% Mo and 38% Se). The polar vibrations' mean frequency, weighted by what each adds and taken over inverse squares, is 289 cm⁻¹.", "The lowest optical vibration's kinetic energy is 100% Se, and the highest one's 62% Mo and 38% Se.", "In this method a strain lowers the structure's energy, so it is mechanically unstable, and these values are for it undistorted.", "The remaining notes are on the crystal's structure and ground state.", "The crystal lies 26 meV per atom above another structure of this formula, one from the Materials Project in space group R3m.", "Another structure of this formula, one from the Materials Project in space group P6_3/mmc, lies 20 meV per atom below the crystal."]}, "run_times": {"this_property": ["r²SCAN+rVV10 finite-difference Γ-point phonons with their ground state (3 atoms, 256 k-points): 30 s on 4 vCPUs (Intel Xeon).", "r²SCAN DFPT permittivity and Born charges with their ground state (3 atoms, 256 k-points, further k-points of its own for the field's response): 26 s on 4 vCPUs (Intel Xeon).", "Together these used 3.7 vCPU-minutes."]}}